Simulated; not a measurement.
{"formula": "Ru3PtAl4", "space_group": "Pmmm", "property": "plasma frequency and Fermi velocity", "method": {"name": "r²SCAN", "program": "The DFT code and BoltzTraP2 26.3.1", "known_error": "In our tests on 28 metals, its plasma frequencies missed the measured ones by 13% in the median and were mostly too high, most of all in the magnets Fe and FeSn, at 1.7 and 2.6 times the measured."}, "notes": ["BoltzTraP2 interpolated the bands from 2142 irreducible k-points. The sums over the Fermi surface are at 300 K, without spin–orbit coupling. The plasma frequency is Drude's, unscreened. All electrons are taken to have one mean free path λ, which isn't calculated. Correlations that make electrons heavier are left out."], "structure": {"cell": {"a": 3.038, "b": 4.2, "c": 8.421}, "sites": [["Ru", "1a", 0, 0, 0], ["Ru", "2r", 0, 0.5, 0.2555], ["Pt", "1c", 0, 0, 0.5], ["Al", "1f", 0.5, 0.5, 0], ["Al", "1h", 0.5, 0.5, 0.5], ["Al", "2s", 0.5, 0, 0.2412]], "relaxed_in": "r²SCAN", "starting_structure": "a calculated one from the Alexandria database"}, "values": {"plasma_frequency_eV": 5.49, "rms_fermi_velocity_1e5_m_per_s": 5.52, "resistivity_times_mean_free_path_1e-16_ohm_m2": 11.2, "lowest_plasma_frequency_eV": 5.07, "highest_plasma_frequency_eV": 5.81, "resistivity_times_mean_free_path_along_best_axis_1e-16_ohm_m2": 9.71, "resistivity_times_mean_free_path_along_worst_axis_1e-16_ohm_m2": 13.8}, "ground_state": {"method": "r²SCAN", "program": "dft", "energy_above_hull_meV_per_atom": 23, "magnetic_order": "none"}, "notes_on_the_results": {"notes": ["The plasma frequency is 5.81 eV along b, 5.56 along a and 5.07 along c, with a root mean square of 5.49. On their own k-mesh, these sums have 0.51 states per eV and atom at the Fermi level.", "The resistivity times λ is 9.71 × 10⁻¹⁶ Ω m² along a, 10.8 along b and 13.8 along c, with a harmonic mean of 11.2.", "The remaining notes are on the crystal's structure and ground state.", "The crystal lies 23 meV per atom above another structure of this formula, one built by analogy with a form of Sc₄Ru₃Pt, in space group R-3m."]}, "run_times": {"this_property": ["r²SCAN single point with band energies (8 atoms, 420 k-points, bands at 130 k-points): 18 s on 4 vCPUs (AMD EPYC).", "r²SCAN single point with band energies, 7 runs (8 atoms, 420 k-points): from 11 s (bands at 322 k-points) to 19 s (bands at 1,071 k-points) on 16 vCPUs (AMD EPYC), summing to 98 s.", "BoltzTraP2, band interpolation and Boltzmann transport, 4 runs (8 atoms, 7 bands): from 9 s (130 irreducible k-points) to 37 s (2,142 irreducible k-points) on 4 vCPUs (AMD EPYC), summing to 72 s.", "Together these used 32 vCPU-minutes."]}}